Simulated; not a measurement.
{"formula": "RbK2CuF6", "space_group": "P2_1/c", "property": "magnetic ground state among collinear orders", "method": {"name": "r²SCAN", "program": "dft", "known_error": "On insulators without a U in our tests, it told rightly whether a magnet has a net moment or is an antiferromagnet in 124 of 135, missed measured ordered moments by 0.4 μB on average, and gave an order to 9 of 22 that really have none. Its competing phases and elements may have used any of our builds. Put on one zero, their energies agreed within 0.13 meV per atom in nine of ten, but about one magnetic run in fifty ended in another state."}, "notes": ["The moments are spins alone, and a site's is that within a sphere whose radius is about 0.4 of its atom's shortest bond.", "A label such as F1 counts that element's sites, in the structure's order."], "caution": "Some of these results are doubtful; see the notes after them.", "values": {"magnetic_order": "antiferromagnetic", "kind_of_order_is_decided_in_this_method": false, "net_moment_μB_per_formula_unit": 0.0, "site_moments_μB": {"Cu": [1.22, -1.22], "F1": [0.12, -0.12], "F2": [0.13, -0.13], "F3": [0.12, -0.12]}, "list_of_orders": [{"order": "the ground state's order (spins opposed in all of the Cu–Cu pairs at 6.08 Å, all at 6.17 Å, none at 6.20 Å and none at 6.41 Å)", "energy_meV_per_magnetic_atom": -0.5}, {"order": "spins opposed in all of the Cu–Cu pairs at 6.08 Å, none at 6.17 Å, all at 6.20 Å and none at 6.41 Å", "energy_meV_per_magnetic_atom": -0.4}, {"order": "spins opposed in none of the Cu–Cu pairs at 6.08 Å, half at 6.17 Å, half at 6.20 Å and all at 6.41 Å", "energy_meV_per_magnetic_atom": -0.3}, {"order": "spins opposed in all of the Cu–Cu pairs at 6.08 Å, half at 6.17 Å, half at 6.20 Å and none at 6.41 Å", "energy_meV_per_magnetic_atom": -0.3}, {"order": "parallel spins", "energy_meV_per_magnetic_atom": 0}]}, "structure": {"cell": {"a": 6.079, "b": 6.411, "c": 10.544, "beta": 124.85}, "sites": [["Rb", "2a", 0, 0, 0], ["K", "4e", 0.2275, 0.0546, 0.7456], ["Cu", "2d", 0.5, 0, 0.5], ["F", "4e", 0.2046, 0.1621, 0.4577], ["F", "4e", 0.2771, 0.7423, 0.9259], ["F", "4e", 0.4074, 0.0581, 0.2988]], "relaxed_in": "r²SCAN", "starting_structure": "a calculated one from the Alexandria database"}, "ground_state": {"method": "r²SCAN", "program": "dft", "energy_above_hull_meV_per_atom": 27}, "notes_on_the_results": {"notes": ["By their coarse meshes of k-points, the list's energies can be several meV off.", "The lowest orders that were compared lie within 1 meV per magnetic atom of each other, so in this method the crystal would order only below about 10 K, if at all, unless other pairs of spins couple more strongly.", "The magnetic order is undecided, since the lowest states are too close to rank with confidence. One of them has a net moment of 2.0 μB per formula unit, and the values are for another. Spins are opposed in all of the Cu–Cu pairs at 6.08 Å and in all at 6.17 Å. The spins form alternating (1 0 −2) layers, 5.0 Å apart. With its spins parallel, the net moment is 2.00 μB per formula unit, which counts the spin outside the spheres too.", "This is the lowest state found from nine collinear starts. The list's distances and energies, per Cu, are from rougher runs with fewer k-points, on the structure relaxed from parallel spins. With the full k-points, and relaxed only where that promised a gain, this state lies 0.5 meV per Cu below parallel spins. Relaxing this order promised next to no gain, so its structure is the one to which the parallel start relaxed. The gap depends on the order: in r²SCAN and on the same k-points, another state, with a net moment of 2.0 μB per formula unit, has a gap that is 0.13 eV narrower. The list leaves out further states, from 0.0 up.", "Without a U, the gap in r²SCAN of a compound with moments on an open d shell can be several times too narrow."]}}